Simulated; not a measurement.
{"material": "amorphous Tm₀.₆Ga₀.₄O₁.₅ on InGaAs₂", "family": "amorphous insulators on silicon, germanium and other cubic channels", "design": {"channel": "InGaAs2", "host": "Tm", "guest": "Ga", "share": 0.4, "nitrogen": 0}, "what": "one periodic stack of amorphous Tm₀.₆Ga₀.₄O₁.₅ and InGaAs₂(001), with two interfaces", "formula": "Ga48In24Tm36As40O102", "method": "A stack is periodic, with two abrupt interfaces on InGaAs₂(001), and has no native oxide, interlayer, hydrogen or fixed charge. Both of the channel's faces end in Ga and In. The insulator has just enough extra anions to take the electrons of the faces' cut bonds. The channel is an unstrained, ordered cell of eight atoms, and not a random alloy. The insulator was melted and quenched between the faces by the learned potential PET-MAD, with every mass set to 25 u, under restraints that keep the channel whole, its back bonds free of anions, the anions apart and the film unpolarised. Then r²SCAN relaxed it for up to about eight steps at one k-point, with the channel's inner planes held, and lined up the two sides by the potentials at their atoms. The insulator's edges are medians over 6 cells of the glass alone, which PET-MAD quenched and r²SCAN relaxed. They are from PBE0 with 1/ε∞ of exact exchange, in one snapshot of PET-MAD's zero-point and 300 K vibrations. The channel's edges are HSE06's at r²SCAN's lattice, with the valence edge raised as spin–orbit coupling raises r²SCAN's. The code is our DFT code, but for the channel's lattice and spin–orbit shift and the glass's ε∞, which are VASP's.", "check_against_measurements": {"summary": "This method failed its check, against internal photoemission from one group on 12 channels and photoemission from seven groups on silicon. Between channels, a change in the insulator's conduction edge over the channel's valence edge was 0.68 eV off (root mean square), where 0.5 was allowed and predicting no change gives 0.70. A change of insulator was 0.69 eV off for electrons, against 0.64, and 0.87 for holes, against 0.92. Without silica, both were about twice as far off as predicting no change. Against internal photoemission, the conduction edges of insulators other than silica lay 0.5 eV too low on silicon, on average, and 0.5 eV too high on germanium. Barriers for holes were 0.7 eV too high on average, and Al₂O₃'s and HfO₂'s on silicon 0.9 to 2.3 eV too high. Nine of the alloy channels weren't compared, SiGe among them. The channel's gap, which the barrier for electrons subtracts, is unchecked, as are the density, the permittivity and the bonds.", "properties": {}}, "known_limit": "Where our DFT code holds a lanthanide's 4f shell in the core, it uses pslibrary's PAW files with an added f projector. That projector was set by agreement with VASP, so a repeat in VASP isn't wholly independent.", "caveats": ["The potential feels no long-range field, and it sets where the ions near the interface end up, and so the interface's dipole. Melting eight pairs again in r²SCAN moved their mean barriers by up to 0.7 eV, and the standard errors leave that out.", "A stack has a gap if r²SCAN gives it over 0.3 eV at its one k-point. The others are averaged in, and the mean is unsound if they are the majority.", "The learned potential treated Tm as Lu. DFT has Tm with its 4f shell in the core, so the edges leave out any 4f levels.", "By our own rule, a cell is partly crystallised if its cations' strongest Bragg peak is over half a perfect crystal's. Glassy ones have 0.15 to 0.4 of it, and some lie between.", "The hybrid's gaps of these glasses can miss those of real films by about 2 eV either way. Silica's is 9.9 eV against a measured 8.9 (Afanas'ev and Stesmans, 2000)."], "this_stack": {"electron_barrier_ev": 2.18, "hole_barrier_ev": 2.54, "r2scan_gap_at_one_k_point_ev": 1.504}, "mean_of_all_stacks": {"electron_barrier_ev": 2.121, "hole_barrier_ev": 2.596, "percent_with_a_gap": 100.0}, "partly_crystallised": false, "strongest_bragg_peak_of_the_cations": 0.207, "mean_atom_of_the_channel_faces": {"bonds_to_insulator_anions": 2.312, "bonds_to_insulator_cations": 0.0, "bonds_along_the_face": 0.0, "share_with_under_four_bonds": 0.0}, "largest_force_left_ev_angstrom": 0.046, "quench_ps": 14.1, "structure_from_learned_potential": {"lattice_angstrom": [[11.782, 0.0, 0.0], [0.0, 11.782, 0.0], [0.0, 0.0, 32.469]], "sites_fractional": [["Ga", 0.0104, 0.0067, 0.4565], ["In", 0.2368, 0.2076, 0.4687], ["Ga", 0.0166, 0.5033, 0.4478], ["In", 0.2261, 0.7476, 0.4615], ["Ga", 0.4868, 0.9736, 0.4492], ["In", 0.7916, 0.3079, 0.4562], ["Ga", 0.5007, 0.5124, 0.4417], ["In", 0.7242, 0.71, 0.4527], ["As", 0.1262, 0.3555, 0.4119], ["As", 0.3837, 0.1256, 0.4124], ["As", 0.1137, 0.8774, 0.4089], ["As", 0.3697, 0.6376, 0.4065], ["As", 0.6228, 0.3747, 0.4076], ["As", 0.886, 0.1359, 0.4134], ["As", 0.6193, 0.8627, 0.407], ["As", 0.8911, 0.6289, 0.4068], ["Ga", 0.003, 0.25, 0.3635], ["In", 0.2515, 0.0019, 0.3638], ["Ga", 0.0011, 0.7554, 0.362], ["In", 0.2463, 0.4949, 0.364], ["Ga", 0.5005, 0.2483, 0.3637], ["In", 0.7539, 0.0038, 0.3647], ["Ga", 0.4966, 0.7474, 0.3614], ["In", 0.7541, 0.5032, 0.3616], ["As", 0.1151, 0.125, 0.3175], ["As", 0.385, 0.375, 0.3175], ["As", 0.1151, 0.625, 0.3175], ["As", 0.385, 0.875, 0.3175], ["As", 0.6151, 0.125, 0.3175], ["As", 0.885, 0.375, 0.3175], ["As", 0.6151, 0.625, 0.3175], ["As", 0.885, 0.875, 0.3175], ["Ga", 0.0, 0.0, 0.2721], ["In", 0.25, 0.25, 0.2721], ["Ga", 0.0, 0.5, 0.2721], ["In", 0.25, 0.75, 0.2721], ["Ga", 0.5, 0.0, 0.2721], ["In", 0.75, 0.25, 0.2721], ["Ga", 0.5, 0.5, 0.2721], ["In", 0.75, 0.75, 0.2721], ["As", 0.1151, 0.375, 0.2268], ["As", 0.385, 0.125, 0.2268], ["As", 0.1151, 0.875, 0.2268], ["As", 0.385, 0.625, 0.2268], ["As", 0.6151, 0.375, 0.2268], ["As", 0.885, 0.125, 0.2268], ["As", 0.6151, 0.875, 0.2268], ["As", 0.885, 0.625, 0.2268], ["Ga", 0.0, 0.25, 0.1814], ["In", 0.25, 0.0, 0.1814], ["Ga", 0.0, 0.75, 0.1814], ["In", 0.25, 0.5, 0.1814], ["Ga", 0.5, 0.25, 0.1814], ["In", 0.75, 0.0, 0.1814], ["Ga", 0.5, 0.75, 0.1814], ["In", 0.75, 0.5, 0.1814], ["As", 0.1151, 0.125, 0.1361], ["As", 0.385, 0.375, 0.1361], ["As", 0.1151, 0.625, 0.1361], ["As", 0.385, 0.875, 0.1361], ["As", 0.6151, 0.125, 0.1361], ["As", 0.885, 0.375, 0.1361], ["As", 0.6151, 0.625, 0.1361], ["As", 0.885, 0.875, 0.1361], ["Ga", 0.9976, 0.9989, 0.0916], ["In", 0.2346, 0.264, 0.0909], ["Ga", 0.004, 0.4969, 0.0883], ["In", 0.2498, 0.7505, 0.087], ["Ga", 0.4979, 0.9997, 0.0931], ["In", 0.7506, 0.254, 0.0909], ["Ga", 0.4932, 0.5091, 0.0911], ["In", 0.7519, 0.7525, 0.0875], ["As", 0.1162, 0.3823, 0.0368], ["As", 0.379, 0.1301, 0.054], ["As", 0.1174, 0.8885, 0.0446], ["As", 0.3866, 0.6238, 0.0345], ["As", 0.6173, 0.3933, 0.0494], ["As", 0.8824, 0.1231, 0.0451], ["As", 0.6108, 0.8886, 0.0437], ["As", 0.8944, 0.6248, 0.0415], ["Ga", 0.0078, 0.2243, 0.9963], ["In", 0.25, 0.0308, 0.0013], ["Ga", 0.0077, 0.7636, 0.9994], ["In", 0.2911, 0.468, 0.9823], ["Ga", 0.4924, 0.2614, 0.015], ["In", 0.71, 0.0523, 0.0003], ["Ga", 0.5296, 0.7463, 0.9954], ["In", 0.731, 0.5258, 0.999], ["O", 0.4049, 0.5507, 0.7255], ["O", 0.4062, 0.5476, 0.9177], ["O", 0.891, 0.6886, 0.7045], ["O", 0.8705, 0.8725, 0.8847], ["O", 0.1397, 0.8277, 0.512], ["O", 0.5268, 0.3799, 0.7519], ["Tm", 0.2001, 0.1329, 0.7333], ["Tm", 0.413, 0.83, 0.6187], ["Tm", 0.2204, 0.9815, 0.5326], ["O", 0.9179, 0.8417, 0.9624], ["O", 0.7239, 0.1925, 0.7349], ["Ga", 0.4353, 0.6947, 0.905], ["O", 0.4501, 0.8072, 0.7687], ["O", 0.6793, 0.7837, 0.6298], ["O", 0.9223, 0.8087, 0.783], ["O", 0.9099, 0.2112, 0.9481], ["O", 0.2027, 0.6128, 0.6118], ["Tm", 0.4945, 0.4188, 0.6885], ["Ga", 0.7769, 0.5243, 0.8991], ["O", 0.9269, 0.16, 0.6008], ["O", 0.0462, 0.3361, 0.83], ["Tm", 0.068, 0.2209, 0.5648], ["O", 0.37, 0.104, 0.9447], ["O", 0.6847, 0.5499, 0.8545], ["O", 0.0311, 0.8369, 0.6463], ["Tm", 0.5976, 0.9143, 0.7766], ["O", 0.8206, 0.5108, 0.7581], ["Ga", 0.0078, 0.183, 0.819], ["O", 0.7212, 0.4343, 0.9438], ["O", 0.0013, 0.3519, 0.7391], ["Tm", 0.6608, 0.4335, 0.7991], ["O", 0.384, 0.2967, 0.884], ["O", 0.907, 0.9352, 0.4914], ["O", 0.3567, 0.2033, 0.7807], ["Tm", 0.8996, 0.1872, 0.7091], ["O", 0.1392, 0.5815, 0.4722], ["Tm", 0.5297, 0.6817, 0.7249], ["O", 0.3081, 0.8936, 0.9674], ["O", 0.2057, 0.3201, 0.521], ["Ga", 0.2485, 0.3185, 0.6466], ["Ga", 0.7701, 0.1948, 0.7893], ["Tm", 0.1447, 0.7096, 0.6677], ["Tm", 0.1296, 0.9896, 0.6458], ["O", 0.6038, 0.561, 0.6741], ["O", 0.1884, 0.7864, 0.7243], ["O", 0.8217, 0.3369, 0.8084], ["O", 0.7586, 0.9914, 0.9439], ["Tm", 0.9945, 0.7404, 0.8995], ["O", 0.102, 0.5301, 0.6918], ["Ga", 0.1448, 0.0043, 0.8605], ["Tm", 0.7955, 0.7007, 0.759], ["Tm", 0.4134, 0.9548, 0.9134], ["O", 0.7219, 0.2462, 0.6036], ["O", 0.354, 0.4367, 0.6479], ["Ga", 0.9393, 0.4242, 0.7864], ["Ga", 0.6702, 0.2731, 0.5504], ["O", 0.923, 0.585, 0.6344], ["O", 0.858, 0.8182, 0.5783], ["O", 0.881, 0.3373, 0.6685], ["O", 0.9154, 0.134, 0.7766], ["Tm", 0.5184, 0.2175, 0.925], ["O", 0.5986, 0.1814, 0.983], ["O", 0.7068, 0.0256, 0.5655], ["O", 0.575, 0.8218, 0.5456], ["O", 0.4887, 0.7347, 0.8532], ["O", 0.0608, 0.5982, 0.8663], ["O", 0.3804, 0.8759, 0.475], ["Ga", 0.7994, 0.2996, 0.922], ["O", 0.4774, 0.8034, 0.679], ["Tm", 0.0623, 0.4329, 0.8899], ["O", 0.5964, 0.6024, 0.4754], ["O", 0.1284, 0.8708, 0.8274], ["O", 0.8397, 0.6576, 0.9148], ["Tm", 0.7586, 0.0346, 0.5043], ["Ga", 0.3853, 0.4518, 0.8737], ["O", 0.1376, 0.3414, 0.6075], ["Tm", 0.3258, 0.8121, 0.8228], ["O", 0.9801, 0.0646, 0.8575], ["O", 0.1445, 0.1475, 0.7955], ["Tm", 0.9177, 0.5071, 0.6972], ["O", 0.1409, 0.0604, 0.5838], ["O", 0.6682, 0.6829, 0.9793], ["O", 0.6202, 0.2469, 0.8103], ["O", 0.102, 0.9222, 0.9107], ["O", 0.5319, 0.011, 0.7225], ["O", 0.584, 0.0176, 0.4912], ["O", 0.6798, 0.6107, 0.5761], ["O", 0.7784, 0.0309, 0.6599], ["Tm", 0.5376, 0.1882, 0.7493], ["O", 0.2947, 0.0496, 0.6833], ["Tm", 0.5172, 0.0292, 0.5539], ["Ga", 0.1463, 0.42, 0.7287], ["Ga", 0.3406, 0.5463, 0.6085], ["O", 0.1792, 0.1632, 0.8758], ["O", 0.3323, 0.2069, 0.6185], ["Ga", 0.4334, 0.7966, 0.5206], ["O", 0.1053, 0.711, 0.9551], ["O", 0.7681, 0.2115, 0.5102], ["O", 0.2313, 0.4485, 0.8565], ["O", 0.316, 0.9878, 0.8546], ["O", 0.9905, 0.6053, 0.5477], ["O", 0.4254, 0.4397, 0.4847], ["Ga", 0.7828, 0.091, 0.6089], ["Tm", 0.2474, 0.2293, 0.9304], ["O", 0.4601, 0.6506, 0.6046], ["O", 0.6769, 0.814, 0.7264], ["O", 0.2417, 0.6688, 0.8039], ["O", 0.3754, 0.4574, 0.5629], ["Tm", 0.5316, 0.5413, 0.5339], ["O", 0.6835, 0.234, 0.8938], ["Tm", 0.9335, 0.0141, 0.9248], ["O", 0.217, 0.2983, 0.7011], ["O", 0.1766, 0.3974, 0.9393], ["Ga", 0.6183, 0.6786, 0.8296], ["O", 0.4965, 0.0042, 0.6266], ["O", 0.4853, 0.2333, 0.6859], ["Tm", 0.0502, 0.5132, 0.5988], ["O", 0.0408, 0.5535, 0.7826], ["O", 0.5302, 0.2109, 0.5553], ["Tm", 0.3422, 0.8878, 0.7154], ["O", 0.8848, 0.4098, 0.8937], ["O", 0.242, 0.4261, 0.7757], ["Tm", 0.7514, 0.8091, 0.9367], ["Ga", 0.4183, 0.1197, 0.6561], ["Ga", 0.1607, 0.547, 0.8198], ["O", 0.3056, 0.7832, 0.8945], ["O", 0.1081, 0.0928, 0.4912], ["Tm", 0.2703, 0.4971, 0.5075], ["Ga", 0.6093, 0.6428, 0.6272], ["Ga", 0.204, 0.8208, 0.9368], ["O", 0.7072, 0.8038, 0.8157], ["O", 0.2846, 0.9754, 0.7681], ["O", 0.0561, 0.0935, 0.6944], ["O", 0.3686, 0.6571, 0.5168], ["O", 0.4002, 0.3239, 0.9732], ["O", 0.3706, 0.9007, 0.5592], ["Tm", 0.9666, 0.778, 0.5284], ["O", 0.8943, 0.4416, 0.4794], ["O", 0.4605, 0.4774, 0.8246], ["Tm", 0.8717, 0.7584, 0.6436], ["O", 0.5143, 0.0493, 0.8073], ["O", 0.5151, 0.7978, 0.9389], ["O", 0.1262, 0.1394, 0.9724], ["Ga", 0.3604, 0.0613, 0.8057], ["O", 0.6217, 0.6136, 0.7773], ["Ga", 0.7161, 0.7665, 0.5627], ["Tm", 0.831, 0.5187, 0.5361], ["Ga", 0.3984, 0.4669, 0.7728], ["Tm", 0.0901, 0.7537, 0.777], ["Tm", 0.8691, 0.9334, 0.8243], ["Tm", 0.629, 0.9292, 0.6751], ["Tm", 0.241, 0.2789, 0.8262], ["Ga", 0.6188, 0.1257, 0.8481], ["O", 0.7326, 0.0514, 0.8176], ["O", 0.7952, 0.7037, 0.5116], ["O", 0.6689, 0.4196, 0.5337], ["O", 0.3385, 0.1188, 0.5215], ["O", 0.2601, 0.8483, 0.6479], ["O", 0.9265, 0.3866, 0.5724], ["Ga", 0.8639, 0.3059, 0.615], ["O", 0.5407, 0.0634, 0.8911], ["Tm", 0.3625, 0.2688, 0.558]]}, "structure_after_r2scan": {"lattice_angstrom": [[11.782, 0.0, 0.0], [0.0, 11.782, 0.0], [0.0, 0.0, 32.469]], "sites_fractional": [["Ga", 0.0062, 0.0022, 0.4559], ["In", 0.2335, 0.2023, 0.4688], ["Ga", 0.009, 0.5006, 0.4471], ["In", 0.2223, 0.7419, 0.4624], ["Ga", 0.4766, 0.972, 0.4491], ["In", 0.785, 0.3, 0.4563], ["Ga", 0.4987, 0.5064, 0.4407], ["In", 0.716, 0.7078, 0.4533], ["As", 0.1222, 0.3532, 0.412], ["As", 0.3791, 0.1253, 0.4119], ["As", 0.1118, 0.8729, 0.4092], ["As", 0.3688, 0.6358, 0.4067], ["As", 0.6206, 0.3693, 0.4069], ["As", 0.8848, 0.1336, 0.4125], ["As", 0.6128, 0.8615, 0.4077], ["As", 0.886, 0.6307, 0.4073], ["Ga", 0.0017, 0.2489, 0.3632], ["In", 0.2485, 0.9991, 0.3641], ["Ga", 0.9994, 0.7534, 0.3621], ["In", 0.2444, 0.4929, 0.3646], ["Ga", 0.4981, 0.2461, 0.3632], ["In", 0.7508, 0.0006, 0.3654], ["Ga", 0.4942, 0.7449, 0.3613], ["In", 0.7524, 0.5011, 0.3622], ["As", 0.1151, 0.125, 0.3175], ["As", 0.385, 0.375, 0.3175], ["As", 0.1151, 0.625, 0.3175], ["As", 0.385, 0.875, 0.3175], ["As", 0.6151, 0.125, 0.3175], ["As", 0.885, 0.375, 0.3175], ["As", 0.6151, 0.625, 0.3175], ["As", 0.885, 0.875, 0.3175], ["Ga", 0.0, 0.0, 0.2721], ["In", 0.25, 0.25, 0.2721], ["Ga", 0.0, 0.5, 0.2721], ["In", 0.25, 0.75, 0.2721], ["Ga", 0.5, 0.0, 0.2721], ["In", 0.75, 0.25, 0.2721], ["Ga", 0.5, 0.5, 0.2721], ["In", 0.75, 0.75, 0.2721], ["As", 0.1151, 0.375, 0.2268], ["As", 0.385, 0.125, 0.2268], ["As", 0.1151, 0.875, 0.2268], ["As", 0.385, 0.625, 0.2268], ["As", 0.6151, 0.375, 0.2268], ["As", 0.885, 0.125, 0.2268], ["As", 0.6151, 0.875, 0.2268], ["As", 0.885, 0.625, 0.2268], ["Ga", 0.0, 0.25, 0.1814], ["In", 0.25, 0.0, 0.1814], ["Ga", 0.0, 0.75, 0.1814], ["In", 0.25, 0.5, 0.1814], ["Ga", 0.5, 0.25, 0.1814], ["In", 0.75, 0.0, 0.1814], ["Ga", 0.5, 0.75, 0.1814], ["In", 0.75, 0.5, 0.1814], ["As", 0.1151, 0.125, 0.1361], ["As", 0.385, 0.375, 0.1361], ["As", 0.1151, 0.625, 0.1361], ["As", 0.385, 0.875, 0.1361], ["As", 0.6151, 0.125, 0.1361], ["As", 0.885, 0.375, 0.1361], ["As", 0.6151, 0.625, 0.1361], ["As", 0.885, 0.875, 0.1361], ["Ga", 0.9984, 0.9986, 0.0917], ["In", 0.2353, 0.2634, 0.0907], ["Ga", 0.0064, 0.4944, 0.0881], ["In", 0.2522, 0.7479, 0.0871], ["Ga", 0.4997, 0.9981, 0.0932], ["In", 0.7524, 0.252, 0.0914], ["Ga", 0.4942, 0.5084, 0.0908], ["In", 0.7539, 0.7502, 0.0875], ["As", 0.1198, 0.3826, 0.0361], ["As", 0.3809, 0.1286, 0.055], ["As", 0.1201, 0.8872, 0.0459], ["As", 0.3889, 0.6227, 0.0345], ["As", 0.6195, 0.3911, 0.0503], ["As", 0.8852, 0.1231, 0.0458], ["As", 0.6136, 0.887, 0.0442], ["As", 0.8967, 0.6223, 0.042], ["Ga", 0.0125, 0.2231, 0.997], ["In", 0.256, 0.0254, 0.0023], ["Ga", 0.0128, 0.7602, 0.0007], ["In", 0.3009, 0.4681, 0.9809], ["Ga", 0.4959, 0.2581, 0.0161], ["In", 0.7145, 0.05, 0.0014], ["Ga", 0.533, 0.7445, 0.9964], ["In", 0.7336, 0.5214, 0.9998], ["O", 0.4031, 0.5417, 0.7264], ["O", 0.4098, 0.5437, 0.9195], ["O", 0.8977, 0.6977, 0.705], ["O", 0.873, 0.8691, 0.8872], ["O", 0.1339, 0.8216, 0.512], ["O", 0.5303, 0.3755, 0.7522], ["Tm", 0.2091, 0.1318, 0.7361], ["Tm", 0.4024, 0.8191, 0.6186], ["Tm", 0.2171, 0.9759, 0.5313], ["O", 0.9225, 0.8391, 0.9646], ["O", 0.7349, 0.1977, 0.7355], ["Ga", 0.4402, 0.6909, 0.9061], ["O", 0.4492, 0.8012, 0.7683], ["O", 0.6641, 0.7749, 0.6264], ["O", 0.9229, 0.8064, 0.7854], ["O", 0.9149, 0.2097, 0.949], ["O", 0.1985, 0.6087, 0.6112], ["Tm", 0.4903, 0.4112, 0.6885], ["Ga", 0.7799, 0.5222, 0.9], ["O", 0.9263, 0.1508, 0.6022], ["O", 0.0535, 0.3307, 0.8336], ["Tm", 0.0636, 0.2148, 0.5634], ["O", 0.377, 0.0983, 0.9469], ["O", 0.6892, 0.5496, 0.855], ["O", 0.025, 0.8545, 0.646], ["Tm", 0.5965, 0.9087, 0.7755], ["O", 0.8255, 0.5136, 0.7567], ["Ga", 0.0154, 0.1792, 0.8228], ["O", 0.7224, 0.4311, 0.9444], ["O", 0.0076, 0.3554, 0.7409], ["Tm", 0.6622, 0.4329, 0.7991], ["O", 0.3873, 0.2927, 0.8856], ["O", 0.9031, 0.9283, 0.49], ["O", 0.3606, 0.1997, 0.782], ["Tm", 0.9183, 0.2063, 0.7144], ["O", 0.1331, 0.5775, 0.4709], ["Tm", 0.5276, 0.6743, 0.7252], ["O", 0.3146, 0.8874, 0.9693], ["O", 0.2, 0.3134, 0.5203], ["Ga", 0.2432, 0.3129, 0.647], ["Ga", 0.7763, 0.1965, 0.7908], ["Tm", 0.1237, 0.7092, 0.6656], ["Tm", 0.1314, 0.9968, 0.6461], ["O", 0.5995, 0.5529, 0.6732], ["O", 0.1773, 0.7814, 0.7235], ["O", 0.8244, 0.3422, 0.8093], ["O", 0.7639, 0.989, 0.9455], ["Tm", 0.9999, 0.7386, 0.9008], ["O", 0.1077, 0.5329, 0.6961], ["Ga", 0.1494, 0.9985, 0.8621], ["Tm", 0.797, 0.7012, 0.7589], ["Tm", 0.4188, 0.95, 0.9141], ["O", 0.7211, 0.2281, 0.6049], ["O", 0.352, 0.4284, 0.6462], ["Ga", 0.9404, 0.4283, 0.7874], ["Ga", 0.6662, 0.2614, 0.5517], ["O", 0.9534, 0.6096, 0.6369], ["O", 0.8521, 0.8114, 0.5784], ["O", 0.8877, 0.3448, 0.6675], ["O", 0.923, 0.1401, 0.7795], ["Tm", 0.5243, 0.2145, 0.9262], ["O", 0.6034, 0.1792, 0.9847], ["O", 0.7025, 0.0183, 0.5624], ["O", 0.5719, 0.8157, 0.5419], ["O", 0.4918, 0.7314, 0.8542], ["O", 0.0665, 0.5945, 0.8695], ["O", 0.3712, 0.8744, 0.4753], ["Ga", 0.8035, 0.297, 0.9227], ["O", 0.469, 0.7961, 0.6794], ["Tm", 0.0664, 0.4274, 0.8923], ["O", 0.5946, 0.593, 0.475], ["O", 0.1319, 0.8641, 0.8298], ["O", 0.8441, 0.6538, 0.917], ["Tm", 0.7503, 0.0259, 0.5007], ["Ga", 0.3904, 0.4476, 0.875], ["O", 0.1354, 0.3348, 0.6064], ["Tm", 0.328, 0.8079, 0.8238], ["O", 0.9844, 0.059, 0.86], ["O", 0.1509, 0.1414, 0.7986], ["Tm", 0.9251, 0.5154, 0.6966], ["O", 0.1407, 0.0606, 0.5823], ["O", 0.6707, 0.6786, 0.9816], ["O", 0.6256, 0.2456, 0.811], ["O", 0.1074, 0.9163, 0.9129], ["O", 0.5436, 0.0102, 0.7227], ["O", 0.5737, 0.0181, 0.4903], ["O", 0.6755, 0.6011, 0.5744], ["O", 0.7813, 0.9775, 0.6505], ["Tm", 0.5459, 0.1837, 0.7498], ["O", 0.2958, 0.0429, 0.6856], ["Tm", 0.5115, 0.0225, 0.5536], ["Ga", 0.1548, 0.421, 0.7307], ["Ga", 0.3341, 0.5388, 0.6075], ["O", 0.1841, 0.1564, 0.8788], ["O", 0.3257, 0.1976, 0.6204], ["Ga", 0.4283, 0.7911, 0.5197], ["O", 0.1099, 0.7066, 0.9571], ["O", 0.7632, 0.203, 0.5103], ["O", 0.2368, 0.4467, 0.859], ["O", 0.3209, 0.9829, 0.8556], ["O", 0.982, 0.5961, 0.5448], ["O", 0.4222, 0.434, 0.4831], ["Ga", 0.7856, 0.0719, 0.6065], ["Tm", 0.2526, 0.2228, 0.9334], ["O", 0.4555, 0.64, 0.6028], ["O", 0.6741, 0.8054, 0.7244], ["O", 0.2438, 0.6649, 0.8049], ["O", 0.3673, 0.4514, 0.5612], ["Tm", 0.5252, 0.5334, 0.5332], ["O", 0.6887, 0.2291, 0.8947], ["Tm", 0.9403, 0.0112, 0.9275], ["O", 0.2211, 0.2981, 0.7024], ["O", 0.1822, 0.3921, 0.9414], ["Ga", 0.6222, 0.6779, 0.8304], ["O", 0.4895, 0.9956, 0.6267], ["O", 0.4841, 0.2258, 0.6868], ["Tm", 0.045, 0.511, 0.5964], ["O", 0.0415, 0.5531, 0.7869], ["O", 0.524, 0.2044, 0.5581], ["Tm", 0.3311, 0.8757, 0.7158], ["O", 0.8876, 0.408, 0.8948], ["O", 0.2451, 0.4197, 0.7782], ["Tm", 0.7558, 0.8059, 0.9392], ["Ga", 0.4163, 0.1127, 0.657], ["Ga", 0.1638, 0.5453, 0.8232], ["O", 0.3101, 0.7782, 0.896], ["O", 0.1033, 0.0884, 0.4907], ["Tm", 0.2652, 0.4889, 0.5048], ["Ga", 0.6045, 0.6305, 0.6255], ["Ga", 0.2101, 0.8152, 0.9388], ["O", 0.7089, 0.8038, 0.8157], ["O", 0.2883, 0.9704, 0.7692], ["O", 0.062, 0.1021, 0.6965], ["O", 0.3615, 0.6525, 0.5145], ["O", 0.4056, 0.3204, 0.9739], ["O", 0.3665, 0.8938, 0.559], ["Tm", 0.9592, 0.7713, 0.5275], ["O", 0.8869, 0.4344, 0.4779], ["O", 0.4655, 0.4704, 0.8257], ["Tm", 0.8625, 0.7894, 0.6462], ["O", 0.5185, 0.0466, 0.807], ["O", 0.5212, 0.7939, 0.9398], ["O", 0.1276, 0.1324, 0.9742], ["Ga", 0.3645, 0.0571, 0.8067], ["O", 0.6229, 0.6122, 0.7781], ["Ga", 0.7088, 0.7602, 0.5635], ["Tm", 0.821, 0.5118, 0.5343], ["Ga", 0.401, 0.4588, 0.7741], ["Tm", 0.089, 0.7481, 0.7781], ["Tm", 0.869, 0.93, 0.8268], ["Tm", 0.618, 0.9181, 0.6734], ["Tm", 0.2475, 0.2747, 0.8292], ["Ga", 0.6222, 0.1232, 0.8484], ["O", 0.7376, 0.0523, 0.8181], ["O", 0.7888, 0.699, 0.5113], ["O", 0.6604, 0.4078, 0.5346], ["O", 0.3358, 0.1139, 0.5212], ["O", 0.2511, 0.8446, 0.648], ["O", 0.9145, 0.3837, 0.5738], ["Ga", 0.86, 0.2956, 0.6162], ["O", 0.5436, 0.0608, 0.8911], ["Tm", 0.3554, 0.2618, 0.5596]]}, "definitions": "The barrier for holes is the channel's valence edge less the insulator's, and that for electrons is the insulator's conduction edge less the channel's. By our own rule, the glass's valence edge passes over one filled level for every 20 anions, which in oxides usually puts it 0.2 to 0.7 eV under the highest, and with nitrogen can put it further. Its conduction edge passes over up to as many empty levels that are spread over fewer than ten atoms.", "run_times": ["r²SCAN and HSE06 on the channel's crystal in our DFT code (8 atoms): 279 s on 16 vCPUs (AMD EPYC).", "melt, quench and vibrations of the glass with PET-MAD, 6 runs (105 atoms): 3,991 to 8,669 s each on 4 vCPUs (AMD EPYC).", "r²SCAN relaxation of the glass in our DFT code, 6 runs (105 atoms): 223 to 891 s each on 16 vCPUs (AMD EPYC, Intel Xeon).", "levels of the glass in our DFT code, once with HSE06 and twice with dielectric-dependent PBE0, 6 runs (105 atoms): 265 to 707 s each on 16 vCPUs (AMD EPYC, Intel Xeon).", "melt and quench of the insulator on the channel with PET-MAD, 10 runs (250 atoms): 590 to 1,364 s each on 16 vCPUs (AMD EPYC, Intel Xeon).", "r²SCAN relaxation of the stack in our DFT code, 10 runs (250 atoms): 371 to 1,033 s each on 16 vCPUs (AMD EPYC, Intel Xeon)."]}